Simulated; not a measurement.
{"formula": "SrY2Se4", "space_group": "Cmcm", "property": "Bader charges", "method": {"name": "r²SCAN+rVV10, with Bader's analysis of the density", "program": "our DFT code", "known_error": "In our tests on over 100 crystals, our DFT code's and VASP's mean charges of an element differed by 0.01 e in the median, and by about 0.3 e at most, in perchlorates, where our DFT code's match a calculation with all the electrons."}, "notes": ["A Bader charge is not an oxidation state: in a salt it's usually smaller, and in an alloy it also counts how the atoms share the space.", "Our own script averages the atoms' charges, and gives any maximum of the density on a bond between two like atoms of a non-metal or metalloid to those atoms.", "The remaining notes are on the crystal's structure and ground state.", "The gap in r²SCAN+rVV10 is typically 20 to 30% too narrow, by our tests."], "caution": "The crystal's structure or ground state is in some doubt; see the notes after the results.", "structure": {"cell": {"a": 4.111, "b": 13.48, "c": 13.97}, "sites": [["Sr", "4c", 0, 0.1124, 0.25], ["Y", "8f", 0, 0.3655, 0.0687], ["Se", "4a", 0, 0, 0], ["Se", "4c", 0, 0.4478, 0.25], ["Se", "8f", 0, 0.2712, 0.616]], "relaxed_in": "r²SCAN+rVV10", "starting_structure": "a calculated one from the Alexandria database"}, "values": {"mean_charges_e": {"Sr": 1.53, "Y": 1.97, "Se": -1.37}, "mean_basin_volumes_Å3": {"Sr": 19.6, "Y": 15.1, "Se": 35.9}}, "ground_state": {"method": "r²SCAN+rVV10", "program": "our DFT code", "energy_above_hull_meV_per_atom": 13, "magnetic_order": "none"}, "notes_on_the_results": {"notes": ["The remaining notes are on the crystal's structure and ground state.", "The crystal lies 13 meV per atom above another structure of this formula, one from the Materials Project in space group Pnma."]}, "run_times": {"this_property": ["Our DFT code, r²SCAN+rVV10 single point with Bader charges (14 atoms, 96 k-points): 48 s on 4 vCPUs (AMD EPYC)."]}}